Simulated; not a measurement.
{"formula": "NaTlTcBr6", "space_group": "P-31c", "property": "Bader charges", "method": {"name": "r²SCAN+rVV10, with Bader's analysis of the density", "program": "our DFT code", "known_error": "In our tests on over 100 crystals, our DFT code's and VASP's mean charges of an element differed by 0.01 e in the median, and by about 0.3 e at most, in perchlorates, where our DFT code's match a calculation with all the electrons."}, "notes": ["A Bader charge is not an oxidation state: in a salt it's usually smaller, and in an alloy it also counts how the atoms share the space.", "Our own script averages the atoms' charges, and gives any maximum of the density on a bond between two like atoms of a non-metal or metalloid to those atoms.", "The values leave out spin–orbit coupling.", "The remaining notes are on the crystal's structure and ground state.", "Without a U, the gap in r²SCAN+rVV10 of a compound with moments on an open d shell can be several times too narrow.", "r²SCAN+rVV10 can choose the wrong magnetic order, or give one to a crystal that really has none."], "structure": {"cell": {"a": 7.195, "c": 12.987}, "sites": [["Na", "2c", "1/3", "2/3", 0.25], ["Tl", "2b", 0, 0, 0], ["Tc", "2d", "2/3", "1/3", 0.25], ["Br", "12i", 0.041, 0.391, 0.6363]], "relaxed_in": "r²SCAN+rVV10", "starting_structure": "a calculated one from the Alexandria database"}, "values": {"mean_charges_e": {"Na": 0.87, "Tl": 0.73, "Tc": 1.44, "Br": -0.51}, "mean_basin_volumes_Å3": {"Na": 9.5, "Tl": 31.8, "Tc": 14.0, "Br": 38.5}}, "ground_state": {"method": "r²SCAN+rVV10", "program": "our DFT code", "energy_above_hull_meV_per_atom": 51, "magnetic_order": "antiferromagnetic"}, "run_times": {"this_property": ["Our DFT code, r²SCAN+rVV10 single point with Bader charges (36 atoms, 54 k-points, spin-polarised): 2.1 min on 16 vCPUs (Intel Xeon)."]}}